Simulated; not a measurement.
{"formula": "MoSi2", "space_group": "P6_222", "property": "point defect", "of": {"defect": "interstitial H"}, "method": {"name": "HSE06 supercell at one k-point, with the atoms relaxed from where r²SCAN left them after a search in PBEsol, and corrected for its size, with r²SCAN's changes of energy in a larger supercell of 162 atoms", "program": "VASP 6.6.1, with our DFT code for the band gap and the permittivities, and pydefect 0.10.1 for the correction", "known_error": "Hydrogen's levels were 0.09 eV from measured ones on average in eight semiconductors; those tests had no larger supercell and no relaxation in the hybrid."}, "notes": ["Charges from +1 to −1 were calculated, in a supercell of 72 atoms whose images lie 10.3 Å apart. There, at one mean-value k-point, away from Γ, VASP relaxed 16 defect structures with PBEsol, and then, with r²SCAN, the best at each charge that the defect held. A relaxation stops, often at its first step in the second functional, once it is predicted to gain under 4 meV more in the first or 8 meV in the second, and that gain is counted. One that runs out of steps may have up to 50 meV left. The size correction (after Kumagai and Oba) uses a static permittivity of 47 to 55 by axis.", "Only the nearest neighbours are listed, so longer bonds may be left out.", "A shallow level's depth isn't the hybrid's own, since the model takes its mass and permittivity from the study in r²SCAN.", "The remaining notes are on the crystal's structure and ground state.", "A real form can lie above another if it is made at high pressure or temperature. DFT can also misrank two forms, as r²SCAN puts rutile above anatase, and hcp Co above bcc.", "In an intermetallic compound, boride, carbide or silicide of a transition metal, the gap in r²SCAN can be too wide as well as too narrow."], "caution": "Some of these results are doubtful; see the notes after them.", "values": {"host_band_gap_eV": 0.54, "stable_charges": [1, 0], "transition_levels": [{"charges": "+1/0", "above_valence_band_eV": 0.54, "below_conduction_band_eV": 0.0, "kind": "shallow donor"}]}, "structure": {"cell": {"a": 4.584, "c": 6.576}, "sites": [["Mo", "3c", 0.5, 0, 0], ["Si", "6i", 0.1639, 0.3278, 0]], "relaxed_in": "r²SCAN", "starting_structure": "a calculated one from the Materials Project"}, "ground_state": {"method": "r²SCAN", "program": "our DFT code", "energy_above_hull_meV_per_atom": 30, "magnetic_order": "none"}, "notes_on_the_results": {"notes": ["VASP then relaxed the perfect cell and four of the defect's structures in HSE06, on the same lattice. The perfect cell's atoms hardly moved. The valence-band top is the perfect cell's highest level, moved by r²SCAN's step from its k-point to the true top, and the gap of 0.5 eV is HSE06's by our DFT code.", "With r²SCAN, VASP also relaxed the states that are stable or nearly so in a larger supercell, of 162 atoms whose images lie 13.2 Å apart, and corrected them likewise. That changed their energies by +0.01 eV at +1. HSE06 wasn't run in that cell, and its energies at those charges are given the same changes.", "As the Fermi level rises through the gap, the defect's charge goes from +1 to 0. (+1/0) is shallow: no deeper state of its electron was found, and a hydrogen-like model with a calculated band mass of 0.42 free-electron masses binds it by under 0.01 eV. No negative state was found to be stable in the gap (though the crossing (+1/−1) lies only 0.20 eV inside the conduction band).", "Counting from the valence-band top, the study from r²SCAN's energies, in the same gap, has (+1/0) shallow, under 0.01 eV from the conduction-band bottom by a hydrogen-like model.", "At a charge of +1, it has 2 Si at 1.82 Å and 2 Mo at 1.82 Å.", "At a charge of −1 it can rearrange, but the best such structure that was found misses being stable by 0.41 eV where it comes nearest: it has 2 Si at 1.57 to 1.62 Å and 1 Mo at 1.91 Å.", "The defect's own relaxation in HSE06 gained 0.00 eV at +1, 0.00 eV at 0 and 0.01 eV at −1.", "From H₂ gas at 1000 K and 1 bar, whatever else that would form, H⁺ costs 2.27 eV with the Fermi level at the valence-band top.", "These further numbers aren't settled. Another state at a charge of 0 isn't counted, since some of the charge is in a band. If it is counted, then by HSE06's own states, at +1, 0 and −1, (+1/0) lies 0.19 eV inside the conduction band. The energy of so spread an electron depends on the cell. At its one k-point, the perfect crystal's lowest empty level lies 0.46 eV above the conduction-band bottom, and the electron gains up to 0.14 eV by exchange with itself.", "The remaining notes are on the crystal's structure and ground state.", "The crystal lies 30 meV per atom above another structure of this formula, a measured one (COD 1010282) in space group I4/mmm."]}, "run_times": {"this_property": ["Our DFT code, r²SCAN single point (9 atoms, 100 k-points): 3 s on 4 vCPUs (Intel Xeon 6975P-C).", "Our DFT code, HSE06 single point with band energies (9 atoms, 144 k-points, bands at 1 k-point): 24 s on 16 vCPUs (AMD EPYC).", "Our DFT code, r²SCAN single point with band energies (9 atoms, 245 k-points, bands at 4 k-points): 6 s on 4 vCPUs (AMD EPYC).", "Our DFT code, r²SCAN DFPT Γ-point phonons, permittivity and Born charges with their ground state (9 atoms, 384 k-points, 1,152-point k-mesh for the density and further k-points of its own for the field's response): 2.8 min on 4 vCPUs (Intel Xeon Platinum 8488C).", "pydefect, finite-size charge corrections, 18 runs: 1 to 2 s each on 4 vCPUs (AMD EPYC), summing to 31 s.", "Its runs, timed or not, include those on the perfect crystal, and the semilocal search for the defect's structures."]}}